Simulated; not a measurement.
{"formula": "Cs3AcSb2O8", "space_group": "P-3m1", "property": "effective masses", "method": {"name": "r²SCAN without spin–orbit coupling or phonons, as the bare bands' conductivity masses, averaged over each edge's carriers at 300 K", "program": "The DFT code and BoltzTraP2 26.3.1"}, "notes": ["A carrier's mass is the harmonic mean over directions.", "The distance to the next band is the least at one k-point, among the states within 0.1 eV of the edge.", "Spin–orbit coupling on its heavy atoms can change the masses markedly.", "The remaining notes are on the crystal's structure and ground state.", "The gap in r²SCAN is typically 20 to 30% too narrow, by our tests."], "caution": "Some of these results are doubtful; see the notes after them.", "values": {"electron_mass_mₑ": 0.49, "electron_masses_by_direction_mₑ": {"in the ab plane": 0.5, "along c": 0.46}, "electron_density_of_states_mass_mₑ": 0.48, "effective_density_of_conduction_states_at_300_K_per_cm3": 8.2e+18, "conduction_bottom_at": "Γ", "distance_to_the_next_conduction_band_eV": 1.15, "hole_mass_mₑ": 7.8, "hole_masses_by_direction_mₑ": {"in the ab plane": 8.0, "along c": 7.5}, "hole_density_of_states_mass_mₑ": 12, "effective_density_of_valence_states_at_300_K_per_cm3": 9.9e+20, "valence_top_at": "Γ", "distance_to_the_next_valence_band_eV": 0.0}, "structure": {"cell": {"a": 6.513, "c": 8.468}, "sites": [["Cs", "1a", 0, 0, 0], ["Cs", "2d", "1/3", "2/3", 0.3033], ["Ac", "1b", 0, 0, 0.5], ["Sb", "2d", "1/3", "2/3", 0.7577], ["O", "2d", "1/3", "2/3", 0.9757], ["O", "6i", 0.1781, 0.8219, 0.6719]], "relaxed_in": "r²SCAN", "starting_structure": "a calculated one from the Alexandria database"}, "ground_state": {"method": "r²SCAN", "program": "dft", "energy_above_hull_meV_per_atom": 48, "magnetic_order": "none"}, "notes_on_the_results": {"notes": ["Two bands meet at the valence top, to within 5 meV."], "on_the_method": {"known_error": "We have no test on bands as narrow as its holes', whose masses depend strongly on the functional, and whose real carriers often hop as small polarons, while in our tests the electrons' masses of 12 semiconductors were 8% off HSE06's."}}, "run_times": {"this_property": ["r²SCAN single point with band energies (14 atoms, 36 k-points, bands at 31 k-points): 19 s on 4 vCPUs (Intel Xeon).", "r²SCAN single point with band energies, 4 runs (14 atoms, 36 k-points): from 11 s (bands at 124 k-points) to 1.7 min (bands at 320 k-points) on 16 vCPUs (Intel Xeon), summing to 3.0 min.", "BoltzTraP2, band interpolation and Boltzmann transport (14 atoms, 5 bands, 180 irreducible k-points): 7 s on 4 vCPUs (AMD EPYC).", "Together these used 51 vCPU-minutes."]}}